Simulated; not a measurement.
{"formula": "Ti3Nb2Rh2", "space_group": "I4/mmm", "property": "electric field gradients and quadrupole couplings", "method": {"name": "r²SCAN", "program": "dft", "known_error": "In our tests on 74 crystals, 83 quadrupole couplings of various elements lay typically 10% from the measured ones, and within 25% four times in five, though small ones can be far off."}, "notes": ["The gradients are for atoms at rest. Vzz is the tensor's principal value of largest size. A coupling is the size of eQVzz/h, for the isotope's tabulated quadrupole moment Q (Stone, IAEA, INDC(NDS)-0833, 2021). A site's number counts its element's sites in the structure's order."], "caution": "Some of these results are doubtful; see the notes after them.", "values": {"sites": {"Ti1": {"Vzz_1e21_V_per_m2": 0.8, "asymmetry": 0.0, "isotope": "49Ti", "quadrupole_coupling_size_MHz": 4.75, "highest_NQR_line_MHz": 1.02}, "Ti2": {"Vzz_1e21_V_per_m2": 0.13, "asymmetry": 0.0, "isotope": "49Ti", "quadrupole_coupling_size_MHz": 0.761, "highest_NQR_line_MHz": 0.163}, "Nb": {"Vzz_1e21_V_per_m2": 5.77, "asymmetry": 0.0, "Vzz_axis": "along c", "isotope": "93Nb", "quadrupole_coupling_size_MHz": 44.7, "highest_NQR_line_MHz": 7.44}, "Rh": {"Vzz_1e21_V_per_m2": -6.81, "asymmetry": 0.0}}}, "structure": {"cell": {"a": 3.155, "c": 22.313}, "sites": [["Ti", "2a", 0, 0, 0], ["Ti", "4e", 0, 0, 0.1379], ["Nb", "4e", 0, 0, 0.2871], ["Rh", "4e", 0, 0, 0.4338]], "relaxed_in": "r²SCAN", "starting_structure": "a calculated one from the Alexandria database"}, "ground_state": {"method": "r²SCAN", "program": "dft", "energy_above_hull_meV_per_atom": 29, "magnetic_order": "none"}, "notes_on_the_results": {"notes": ["By Löwdin's projections, Nb's d orbitals hold 4.51 electrons, and dxy + dx²−y² − (dxz + dyz)/2 − dz² is +0.03, with z along the axis of Vzz. These counts move charge from anions to cations, so they compare only between sites with like neighbours, and to about 0.03 electron. A positive imbalance makes Vzz more positive, but uneven p orbitals, which aren't counted, often outweigh it.", "At Ti1, Ti2 and Rh, a coarser mesh of k-points may change the gradient by up to a quarter, or by 0.04 × 10²¹ V/m² where it is small."]}, "run_times": {"this_property": ["r²SCAN single point with electric field gradients (7 atoms, 3,888 k-points): 14 s on 16 vCPUs (AMD EPYC).", "r²SCAN single point with electric field gradients (7 atoms, 1,600 k-points): 23 s on 4 vCPUs (AMD EPYC).", "r²SCAN single point (7 atoms, 1,024 k-points): 24 s on 4 vCPUs (AMD EPYC).", "Together these used 6.9 vCPU-minutes."]}}